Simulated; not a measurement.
{"formula": "ZrNi5", "space_group": "F-43m", "property": "relaxed structure and ground state", "method": {"name": "PBE+D3", "program": "dft", "in_general": "The crystal is relaxed with density functional theory in a plane-wave PAW code, using PBE+D3, with spin. That is PBE, a GGA functional, with the D3(BJ) correction for dispersion forces. DFT starts from a learned potential's guess (PET-MAD or PET-OMat) where that lies near the starting structure, and from the starting structure too where the guess goes far. A few collinear magnetic orders are tried wherever a moment survives, and the relaxation keeps the starting symmetry unless such an order lowers it. All this is at 0 K, for perfectly ordered crystals, without zero-point energy, spin–orbit coupling or a Hubbard U."}, "values": {"volume_Å3_per_atom": 12.15, "density_g_per_cm3": 8.76, "formation_energy_eV_per_atom": -0.339, "band_gap_eV": 0.0, "magnetic_order": "ferromagnetic", "net_spin_moment_μB_per_formula_unit": 0.48, "largest_atomic_spin_moment_μB": 0.24}, "structure": {"cell": {"a": 6.631}, "sites": [["Zr", "4a", 0, 0, 0], ["Ni", "4c", 0.25, 0.25, 0.25], ["Ni", "16e", 0.624, 0.624, 0.624]], "relaxed_in": "PBE+D3", "starting_structure": "a calculated one from the Materials Project", "before_relaxation": {"space_group": "F-43m", "cell": {"a": 6.648}, "sites": [["Zr", "4a", 0, 0, 0], ["Ni", "4c", 0.25, 0.25, 0.25], ["Ni", "16e", 0.6235, 0.6235, 0.6235]]}}, "notes_on_the_results": {"notes": ["Relaxed ZrNi₅: space group F-43m, 6 atoms in the primitive cell, 12.15 Å³ per atom, 8.76 g/cm³", "Neighbours: Zr has 16 Ni (12 at 2.75 and 4 at 2.87 Å). Ni1 has 12 Ni at 2.75 Å and 4 Zr at 2.87 Å. Ni2 has 9 Ni (3 at 2.33, 3 at 2.36 and 3 at 2.75 Å) and 3 Zr at 2.75 Å [icosahedron].", "Formation energy: −0.339 eV per atom, from hcp Zr (space group P6_3/mmc) and ferromagnetic fcc Ni (space group Fm-3m).", "Magnetism: undecided, since the lowest states are too close to rank with confidence. One has no moments, and the results here are for another, which is ferromagnetic, with a net moment of 0.48 μB per formula unit (μ₀M = 0.077 T). The moments within atomic spheres, whose radii are about 0.4 of each atom's shortest bond and so grow with it, are Ni1 0.24, Ni2 0.07 μB. DFT often gives a metal weak moments that the real one lacks, so these may not be real.", "This is the lowest state found from four collinear starts. On the structure relaxed from parallel spins, rougher runs with fewer k-points give the states these energies in meV per magnetic atom: parallel, 0; no moments, +2.3. With the full k-points, and relaxed only where that promised a gain, the best other state lies 3.6 meV per magnetic atom higher. The atoms that count as magnetic here are 1/5 of the Ni.", "Band gap (PBE+D3): none, so it is a metal. The density of states at the Fermi level, averaged over about 0.1 eV, is 1.13 per eV per atom. Its spin polarisation is 24%, in favour of the minority spin."]}, "run_times": {"this_calculation": ["PBE+D3 single point, 8 runs: from 4 s (6 atoms, 432 k-points, light settings) to 42 s (12 atoms, 216 k-points, spin-polarised, light settings) on 4 vCPUs, summing to 1.8 min.", "PBE+D3 relaxation, 2 runs (6 atoms, 8×8×8 k-mesh, spin-polarised, 5 steps): 12 to 13 s each on 4 vCPUs (Intel Xeon).", "PBE+D3 single point with band energies (6 atoms, 11×11×11 k-mesh, bands at 108 k-points, spin-polarised): 14 s on 4 vCPUs (AMD EPYC).", "s-dftd3, D3 dispersion energies at several volumes (6 atoms): 1 s on 4 vCPUs (Intel Xeon).", "Together these used 9.9 vCPU-minutes."]}}